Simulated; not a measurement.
{"formula": "MnFeOTe", "space_group": "P2_1/m", "property": "phonon spectrum", "method": {"name": "harmonic phonons by finite displacements in r²SCAN", "program": "The DFT code for the forces and phonopy 4.13 for the interpolation, with our own scripts for the force constants and sums", "known_error": "In our tests on crystals that r²SCAN makes magnetic metals, the highest optical frequency at Γ, without any longitudinal shift, was typically 4% from the measured one and at worst 19% (12 crystals), but it gave a stable ferromagnet (hcp Co) a large imaginary mode in two programs."}, "notes": ["The force constants are from frozen waves at 8 distinct wavevectors, on a superlattice that is at least 7 Å across. The softest waves were calculated again with more k-points.", "The electrons are smeared by 0.15 eV, which weakens any anomaly that comes from the Fermi surface.", "The sums over the modes are given whether or not the crystal survives to each temperature, and leave out anharmonicity, thermal expansion, the electrons' part and the spins' part.", "The forces are those of its calculated ferrimagnetic order at 0 K.", "The k-points can move a metal's low modes far: in our tests a denser mesh raised one by half in one metal, and made a large imaginary one real in another.", "An instability that the Fermi surface causes between the calculated wavevectors could be missed, as could a weak one to a uniform strain.", "The Debye temperature is that of a Debye spectrum with the same mean frequency, and can lie far from the usual one, which rests on the sound waves.", "Wavevectors q are in the reciprocal axes of the conventional cell.", "The values leave out spin–orbit coupling.", "The remaining notes are on the crystal's structure and ground state.", "r²SCAN can give a metal moments that are too large, or that the real one lacks, and can choose the wrong order.", "r²SCAN puts the magnetic metals Cr, Fe and Co too low in energy beside many of their compounds, so this crystal's energy above the hull may be too high."], "caution": "Some of these results are doubtful; see the notes after them.", "structure": {"cell": {"a": 6.141, "b": 3.906, "c": 7.015, "beta": 115.27}, "sites": [["Mn", "2e", 0.0414, 0.25, 0.1783], ["Fe", "2e", 0.5801, 0.25, 0.6313], ["O", "2e", 0.9008, 0.25, 0.8481], ["Te", "2e", 0.6506, 0.25, 0.2846]], "relaxed_in": "r²SCAN", "starting_structure": "a calculated one from the Open Quantum Materials Database"}, "values": {"has_imaginary_modes": false, "highest_frequency_cm-1": 546, "optical_frequencies_at_gamma_cm-1": [46, 69, 86, 89, 90, 120, 150, 174, 178, 192, 199, 209, 226, 235, 255, 290, 297, 473, 483, 528, 544], "frequencies_at_zone_boundary_cm-1": {"q = (0, 0, 1/2)": [28, 34, 50, 62, 63, 67, 90, 97, 119, 138, 160, 174, 196, 205, 206, 233, 240, 255, 282, 285, 474, 500, 527, 543], "q = (1/2, 1/2, 0)": [28, 28, 63, 63, 107, 107, 122, 122, 146, 146, 160, 160, 196, 196, 220, 220, 288, 288, 305, 305, 437, 437, 528, 528], "q = (1/2, 0, 1/2)": [35, 36, 42, 53, 83, 85, 90, 99, 116, 143, 178, 179, 183, 193, 202, 228, 233, 255, 300, 309, 473, 483, 528, 546], "q = (1/2, 1/2, 1/2)": [41, 41, 67, 67, 100, 100, 129, 129, 144, 144, 158, 158, 194, 194, 221, 221, 292, 292, 304, 304, 431, 431, 529, 529], "q = (1/2, 0, 0)": [45, 50, 50, 63, 68, 70, 98, 109, 113, 140, 150, 172, 188, 198, 217, 233, 233, 255, 288, 298, 473, 497, 527, 546], "q = (0, 1/2, 1/2)": [47, 47, 82, 82, 94, 94, 121, 121, 127, 127, 165, 165, 193, 193, 221, 221, 289, 289, 303, 303, 436, 436, 531, 531], "q = (0, 1/2, 0)": [52, 52, 75, 75, 108, 108, 118, 118, 133, 133, 155, 155, 191, 191, 222, 222, 290, 290, 303, 303, 432, 432, 529, 529]}, "dispersion_cm-1": {"(ζ, 0, 0)": {"ζ = 0": [0, 0, 0, 46, 69, 86, 89, 90, 120, 150, 174, 178, 192, 199, 209, 226, 235, 255, 290, 297, 473, 483, 528, 544], "ζ = 1/8*": [15, 18, 24, 47, 70, 83, 90, 93, 119, 150, 169, 177, 193, 198, 211, 226, 235, 255, 289, 297, 473, 485, 528, 545], "ζ = 1/4*": [29, 33, 45, 49, 69, 78, 93, 95, 119, 150, 158, 175, 195, 195, 215, 227, 236, 255, 289, 297, 473, 490, 527, 545], "ζ = 3/8*": [40, 45, 50, 62, 66, 73, 97, 100, 117, 145, 150, 173, 190, 197, 217, 230, 235, 255, 288, 298, 473, 495, 527, 545], "ζ = 1/2": [45, 50, 50, 63, 68, 70, 98, 109, 113, 140, 150, 172, 188, 198, 217, 233, 233, 255, 288, 298, 473, 497, 527, 546]}, "(0, ζ, 0)": {"ζ = 0": [0, 0, 0, 46, 69, 86, 89, 90, 120, 150, 174, 178, 192, 199, 209, 226, 235, 255, 290, 297, 473, 483, 528, 544], "ζ = 1/8*": [4, 24, 44, 49, 66, 90, 93, 108, 119, 149, 161, 187, 201, 209, 210, 225, 231, 251, 290, 296, 467, 481, 524, 544], "ζ = 1/4*": [30, 41, 52, 72, 73, 95, 103, 120, 129, 146, 154, 179, 199, 210, 218, 237, 242, 255, 292, 295, 453, 470, 519, 542], "ζ = 3/8*": [48, 54, 55, 85, 94, 100, 115, 122, 126, 146, 150, 167, 188, 203, 217, 231, 274, 285, 293, 299, 438, 448, 521, 537], "ζ = 1/2": [52, 52, 75, 75, 108, 108, 118, 118, 133, 133, 155, 155, 191, 191, 222, 222, 290, 290, 303, 303, 432, 432, 529, 529]}, "(0, 0, ζ)": {"ζ = 0": [0, 0, 0, 46, 69, 86, 89, 90, 120, 150, 174, 178, 192, 199, 209, 226, 235, 255, 290, 297, 473, 483, 528, 544], "ζ = 1/8*": [11, 15, 19, 45, 70, 83, 89, 92, 120, 149, 171, 177, 193, 199, 211, 226, 236, 255, 289, 295, 473, 485, 528, 544], "ζ = 1/4*": [20, 29, 36, 42, 71, 77, 90, 95, 119, 146, 164, 176, 194, 200, 212, 227, 238, 255, 287, 290, 473, 491, 527, 544], "ζ = 3/8*": [26, 36, 42, 53, 69, 70, 90, 96, 119, 141, 161, 175, 196, 202, 210, 231, 239, 255, 284, 286, 474, 498, 527, 544], "ζ = 1/2": [28, 34, 50, 62, 63, 67, 90, 97, 119, 138, 160, 174, 196, 205, 206, 233, 240, 255, 282, 285, 474, 500, 527, 543]}}, "density_of_states": {"bin_width_cm-1": 40, "percent_of_modes": [5, 14, 14, 12, 11, 13, 4, 11, 0, 0, 2, 5, 2, 8]}, "mean_frequency_cm-1": 214, "mean_frequency_by_element_cm-1": {"Mn": 169, "Fe": 194, "O": 392, "Te": 101}, "debye_temperature_of_the_mean_frequency_K": 410, "widest_gap_cm-1": 122, "branch_groups": [{"branches": 20, "range_cm-1": [0, 309], "kinetic_energy_percent": {"Te": 30, "Mn": 29, "Fe": 29, "O": 12}}, {"branches": 2, "range_cm-1": [431, 500], "kinetic_energy_percent": {"O": 86}}, {"branches": 2, "range_cm-1": [518, 546], "kinetic_energy_percent": {"O": 90}}], "zero_point_energy_meV_per_atom": 39.8, "vibrational_free_energy_meV_per_atom": {"50 K": 39, "100 K": 34, "200 K": 15, "298 K": -13, "600 K": -143, "1000 K": -372}, "vibrational_entropy_J_per_K_mol_atoms": {"50 K": 4.8, "100 K": 12.1, "200 K": 23.9, "298 K": 32.3, "600 K": 48.7, "1000 K": 61.2}, "isochoric_heat_capacity_J_per_K_mol_atoms": {"50 K": 7.3, "100 K": 13.8, "200 K": 19.9, "298 K": 22.2, "600 K": 24.2, "1000 K": 24.7}, "isochoric_specific_heat_at_298_K_J_per_g_K": 0.349, "mean_on_site_force_constant_N_per_m": {"Mn": 122, "Fe": 153, "O": 163, "Te": 105}, "rms_displacement_along_one_axis_at_298_K_Å": null, "rms_displacement_along_one_axis_at_0_K_Å": null, "rms_displacement_by_axis_at_298_K_Å": null}, "ground_state": {"method": "r²SCAN", "program": "dft", "energy_above_hull_meV_per_atom": 89, "magnetic_order": "ferrimagnetic"}, "notes_on_the_results": {"notes": ["No mode is imaginary at the wavevectors that were calculated. Between them the interpolation dips to 5i cm⁻¹ in a few modes, which is probably its own error.", "The zone's boundary is listed only where a wave doubles the cell. The softest mode there has 51% of its kinetic energy on Te, 22% on Mn and 22% on Fe, and moves the atoms mostly along a.", "The displacements are unsettled and may be far off, and the sums at 50 to 200 K are less sure than the rest, since they rest on the longest waves, which the interpolation makes too soft.", "The dispersion's lines are in the reciprocal axes of the conventional cell, and run from Γ up to the wave that doubles the primitive cell. A point with * is interpolated, which is least sure for the lowest branches, and can make a real mode imaginary. On a superlattice under 10 Å across, a low mode with * can be off by half or more, as one was in our test of HfVGe. Here the interpolation may well make the lowest modes too soft.", "The remaining notes are on the crystal's structure and ground state.", "The crystal's relaxation moved far from the starting structure.", "The crystal's relaxation began in space group P4/nmm with 8 atoms in the primitive cell, and didn't keep that symmetry.", "Against the structure on which the magnetic orders were first compared, the lowest one's relaxation strains the crystal by up to 28.4% and shifts atoms by up to 1.72 Å."]}, "run_times": {"this_property": ["r²SCAN single point, 88 runs (spin-polarised): from 24 s (8 atoms, 640 k-points) to 4.4 min (16 atoms, 672 k-points) on 16 vCPUs, summing to 2.9 h.", "phonopy, phonon spectrum and thermal properties from given force constants (8 atoms): 2 s on 4 vCPUs (Intel Xeon).", "phonopy, phonon density of states from given force constants (8 atoms): 2 s on 4 vCPUs (Intel Xeon).", "phonopy, phonon dispersion from given force constants (8 atoms): 2 s on 4 vCPUs (Intel Xeon).", "Together these used 46 vCPU-hours."]}}